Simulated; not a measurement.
{"formula": "CrP2O7", "space_group": "C2", "property": "Bader charges", "method": {"name": "r²SCAN+U (U = 1 eV on Cr), with Bader's analysis of the density", "program": "our DFT code", "known_error": "In our tests on over 100 crystals, our DFT code's and VASP's mean charges of an element differed by 0.01 e in the median, and by about 0.3 e at most, in perchlorates, where our DFT code's match a calculation with all the electrons."}, "notes": ["Sites are numbered by element in the order of the structure's list, and are given only where an element's atoms differ by 0.05 e or more.", "A Bader charge is not an oxidation state: in a salt it's usually smaller, and in an alloy it also counts how the atoms share the space.", "Our own script averages the atoms' charges, and gives any maximum of the density on a bond between two like atoms of a non-metal or metalloid to those atoms.", "Electrons between the atoms, as in an electride, count as an atom's unless the density has a maximum there.", "The remaining notes are on the crystal's structure and ground state.", "r²SCAN+U can choose the wrong magnetic order, or give one to a crystal that really has none."], "caution": "The crystal's structure or ground state is in some doubt; see the notes after the results.", "structure": {"cell": {"a": 6.456, "b": 7.736, "c": 4.452, "beta": 102.37}, "sites": [["Cr", "2a", 0, 0, 0], ["P", "4c", 0.2031, 0.349, 0.413], ["O", "2b", 0, 0.4364, 0.5], ["O", "4c", 0.1326, 0.8274, 0.2895], ["O", "4c", 0.1394, 0.1743, 0.2707], ["O", "4c", 0.2363, 0.9752, 0.8182]], "relaxed_in": "r²SCAN+U (U = 1 eV on Cr)", "starting_structure": "a calculated one from the Alexandria database"}, "values": {"mean_charges_e": {"Cr": 2.21, "P": 3.9, "O": -1.43}, "charges_of_unlike_sites_e": {"O1": -1.58, "O2": -1.41, "O3": -1.44, "O4": -1.37}, "mean_basin_volumes_Å3": {"Cr": 6.7, "P": 2.7, "O": 13.8}}, "ground_state": {"method": "r²SCAN+U", "program": "our DFT code", "energy_above_hull_meV_per_atom": 49, "magnetic_order": "ferromagnetic", "kind_of_order_is_decided_in_this_method": false}, "notes_on_the_results": {"notes": ["The remaining notes are on the crystal's structure and ground state.", "Another structure of this formula, one from the Materials Project in space group P2_1, lies 25 meV per atom below the crystal.", "The magnetic order is undecided, since the lowest states are too close to rank with confidence.", "The gap depends on the order: in r²SCAN+U and on the same k-points, another state, with opposed spins and no net moment, has a gap of 0.56 eV.", "The crystal comes out as a metal with its U, which suits insulators: a U favours moments, and an order of charges or orbitals that would open a gap can be missed."]}, "run_times": {"this_property": ["Our DFT code, r²SCAN+U single point with Bader charges (10 atoms, 1,024 k-points, spin-polarised): 82 s on 16 vCPUs (AMD EPYC)."]}}